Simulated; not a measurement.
{"property": "core-level binding energies and their shifts (XPS)", "surface": "fluorinated rutile SnO₂(110), with 4.7 terminal F and 4.7 bridging F per nm²", "species": "MoO2Cl2 (dichlorodioxomolybdenum), after a reaction on the surface. It has become Cl2FMoO2 (with F from the slab, bonded to the surface's F and Sn). Within the slab 1 Sn–F bond opened.", "structure_from": "r²SCAN+rVV10 in our DFT code relaxed it, after a search with a learned potential. That search was for the whole adsorbate and met this product on the way, so other products may lie lower, and the barrier to it wasn't calculated. In that functional it lies at -0.85 eV from the clean slab and the free adsorbate.", "series": ["Core levels of the products of the adsorption of compounds of Mo on fluorinated rutile SnO₂(110), with 4.7 terminal F and 4.7 bridging F per nm², changing the ligands", "Core levels of the products of the adsorption of MoO2Cl2 on fluorinated crystalline oxides, changing the oxide", "Core levels of the products of the adsorption of MoO2Cl2 on rutile SnO₂(110), changing how the surface is ended"], "slab": "The slab was cut from the bulk crystal, with 4 trilayers, of which the lowest 2 are held. Some of the top layer's O were each exchanged for two F, at places that were sought with the learned potential PET-MAD and ranked in r²SCAN+rVV10. Its back has the same ending, which is held too. Here its cell has 24 F, 48 Sn, 86 O, Mo and 2 Cl in all, on 1.29 nm², which makes 0.78 of the added species per nm². Binding on this face changes with the number of layers. On the bare slab, split water is bound about 0.1 eV (6%) more weakly than with five or six.", "definition": "A binding energy is the energy that takes one electron out of that atom's core shell, with the other electrons relaxed and the nuclei held, as in the main line of an X-ray photoelectron spectrum (XPS). It counts from the clean face's vacuum level, with the substrate's own lines held where they are on the clean face, as spectra are aligned in practice. A measured spectrum counts from the sample's Fermi level, and so lies several eV lower, so it's the distances between the lines here, the substrate's included, that compare with one. A shift is this line less the other, so that a positive one is a higher binding energy. Its initial-state part is the change in the depth of the shell's Kohn–Sham level without a hole, and its final-state part is the rest, which is negative where the hole is better screened. Satellites, multiplets and vibrations are left out.", "method": "Plane-wave PAW DFT in VASP 6.6.1, in r²SCAN, HSE06 and PBEsol, all on that one structure, with a cutoff of 450 eV, real-space projectors, Gaussian smearing of 0.05 eV, the Γ point, and the Coulomb kernel cut off across the vacuum. The PAW files are F, Sn_d, O, Mo_sv and Cl_GW. Each energy is the difference of two self-consistent total energies, with and without the hole (ΔSCF). The hole is spherical and has no spin, and the rest of the core is frozen. The runs have no spin. The electron leaves the slab. Our own classical correction turns the thin slab, with a hole in every cell, into a thick solid with one hole. It treats the hole as a charge in a layered dielectric (after Komsa and Pasquarello, Phys. Rev. Lett. 110, 095505, 2013), whose permittivity is the slab's own answer to a field in r²SCAN. With a hole the bands' fillings are held, with few or no empty bands, so VASP's warnings of too few bands and of their order are expected. The energy is minimised until a step gains under 3 meV, or for at most 16 steps (twice, if those still gain over 30), in PBEsol from the ground state's orbitals, and then in each other functional from the last one's. That aims at the state which grows out of the ground state, though where the hole pulls an empty level down, electrons can drift into it. Charges are Bader's, from critic2, and count the hole's own. They're only a rough guide to a shift, since a hole makes its atom's basin swell, and the border between two atoms of one element moves easily. So a species' gain of Bader electrons overstates what the hole draws from the slab, most of all where its atom is bonded to the surface. A bond here is a distance within about 0.4 Å of the sum of two covalent radii.", "scale": "", "known_errors": "Our lab check was on OH, water and small molecules on oxides, half of them on TiO₂. r²SCAN missed 14 measured shifts between two lines of one element in one sample by 0.30 eV on average, or 11% of their mean size (HSE06 by 0.31 eV and PBEsol by 0.29 eV), and by 1.1 at most, and had the right sign in 14 of the 14 of 0.2 eV or more. It missed 4 distances between lines of unlike elements by 0.34 eV on average, or 0.16% (HSE06 by 0.26 eV and PBEsol by 0.53 eV), and by 0.5 at most. That met our own marks. It had no case like this one, with such a species on this sort of substrate, so these values' errors may be larger. A transition metal's own line in a compound is less sure: r²SCAN missed 6 measured shifts of Ti, Cr, Fe and Co between gases by 0.45 eV on average, or 18% (HSE06 by 0.30 eV). The scale of Mo and Sn is set in a metallic crystal, and carries over to other materials less well. On such scales r²SCAN's binding energies of gases were off from measurements by -0.1 to +0.1 eV for Sn, -1.2 to -0.3 eV for Ti, -1.1 to -0.3 eV for Cr, +0.3 to +0.4 eV for Fe and +0.2 to +0.9 eV for Co (at most 0.3%), and no other element was tested. A distance between such a line and another element's has that error too, and shifts between like compounds should be surer. On the molecules by which we chose the PAW files, r²SCAN's shifts differed on average from those of all-electron PySCF, whose whole core relaxes, by 0.17 eV for Mo (3%; 4 molecules; 0.04 eV in the final-state part alone), 0.03 eV for O (2%; 8 molecules; 0.05 eV in the final-state part alone), 0.09 eV for Cl (3%; 7 molecules; 0.03 eV in the final-state part alone), 0.03 eV for Sn (1%; 5 molecules; 0.17 eV in the final-state part alone) and 0.03 eV for F (3%; 8 molecules; 0.01 eV in the final-state part alone). In tests on a few insulators and semiconductors, a line moved by 0.03 eV on average and 0.16 at most with the holes twice as far apart, at the same coverage (21 holes, in PBEsol); by 0.03 eV on average and 0.10 at most with a thicker slab (9 holes, in PBEsol); by 0.01 eV on average and 0.08 at most with a finer k-mesh (15 holes, in PBEsol); by 0.03 eV on average and 0.13 at most with a cutoff of 600 eV and exact projectors (9 holes, in r²SCAN). Between our thin slabs of one compound, the distance of the substrate's own lines from each other varies by up to about 0.4 eV (0.7 in SrTiO₃). No shift of a surface species from a free molecule was checked against measurements, and such a one also has the error of the face's vacuum level. The lines are for this coverage, and include the field of the species in the other cells. In three PBEsol tests outside metals, a quarter of the coverage moved a line by 0.14 to 0.37 eV, or 14 to 27% of the species' change to the vacuum level. A line also depends on its structure: bonds 0.02 Å shorter moved one molecule's Hf 4f by 0.22 eV.", "substrate": {"about": "Its own lines are of a hole on one atom near the clean slab's middle, which is only 7 Å under its outermost atoms, moved by their initial-state shifts to the mean of that element's atoms there.", "binding_energy_eV": {"Sn 3d5/2": {"r²SCAN": 494.68, "HSE06": 494.92, "PBEsol": 494.28}, "O 1s": {"r²SCAN": 538.65, "HSE06": 538.75, "PBEsol": 538.52}}, "electronic_permittivity_in_the_slab's_middle_in_r²SCAN": 4.0, "change_of_the_vacuum_level_from_the_clean_face's_in_r²SCAN_eV": 0.2}, "lines": [{"line": "Mo 3d5/2", "atom": "Mo1", "which_is": "Mo in Cl2MoO2, bonded to 2 O and 2 Cl, and to 2 F of the surface", "atoms_like_it_with_itself": 1, "bond_lengths_ang": {"O": [1.65, 1.86], "Cl": [2.29, 2.31], "surface F": [1.9, 2.51]}, "height_over_the_clean_face's_outermost_heavy_atom_ang": 1.6, "doubt": "The functionals differ by over 1 eV, which is far more than usual.", "binding_energy_eV": {"r²SCAN": 239.4, "HSE06": 240.21, "PBEsol": 238.85}, "shifts": [{"from": "free MoO2Cl2's Mo bonded to 2 O and 2 Cl", "eV": {"r²SCAN": -0.22, "HSE06": -0.06, "PBEsol": -0.29}, "initial-state_part_in_r²SCAN_eV": 1.23, "final-state_part_in_r²SCAN_eV": -1.45}], "in_r²SCAN": {"bader_charge_without_and_with_the_hole_e": [2.65, 2.34], "species'_gain_of_bader_electrons_with_the_hole": 0.3, "correction_for_the_hole's_images_already_included_eV": 3.33}}, {"line": "O 1s", "atom": "O2", "which_is": "O in Cl2MoO2, bonded to Mo, and to Sn of the surface", "atoms_like_it_with_itself": 1, "bond_lengths_ang": {"Mo": [1.86], "surface Sn": [1.95]}, "height_over_the_clean_face's_outermost_heavy_atom_ang": 0.1, "binding_energy_eV": {"r²SCAN": 537.15, "HSE06": 537.18, "PBEsol": 537.23}, "shifts": [{"from": "the substrate's own line", "eV": {"r²SCAN": -1.5, "HSE06": -1.56, "PBEsol": -1.29}, "initial-state_part_in_r²SCAN_eV": -1.35, "final-state_part_in_r²SCAN_eV": -0.15}, {"from": "free MoO2Cl2's O bonded to Mo", "eV": {"r²SCAN": -1.25, "HSE06": -1.26, "PBEsol": -1.24}, "initial-state_part_in_r²SCAN_eV": 0.07, "final-state_part_in_r²SCAN_eV": -1.32}], "in_r²SCAN": {"bader_charge_without_and_with_the_hole_e": [-1.08, -0.71], "species'_gain_of_bader_electrons_with_the_hole": 0.29, "correction_for_the_hole's_images_already_included_eV": 3.19}}, {"line": "Cl 2p3/2", "atom": "Cl3", "which_is": "Cl in Cl2MoO2, bonded to Mo", "atoms_like_it_with_itself": 2, "bond_lengths_ang": {"Mo": [2.29]}, "height_over_the_clean_face's_outermost_heavy_atom_ang": 2.9, "binding_energy_eV": {"r²SCAN": 204.64, "HSE06": 204.72, "PBEsol": 204.71}, "shifts": [{"from": "free MoO2Cl2's Cl bonded to Mo", "eV": {"r²SCAN": -1.9, "HSE06": -1.87, "PBEsol": -1.86}, "initial-state_part_in_r²SCAN_eV": -0.59, "final-state_part_in_r²SCAN_eV": -1.31}], "in_r²SCAN": {"bader_charge_without_and_with_the_hole_e": [-0.43, 0.14], "species'_gain_of_bader_electrons_with_the_hole": 0.2, "range_of_the_like_atoms'_initial-state_shifts_from_this_one_eV": [0.0, 0.18], "correction_for_the_hole's_images_already_included_eV": 3.41}}, {"line": "O 1s", "atom": "O4", "which_is": "O in Cl2MoO2, bonded to Mo", "atoms_like_it_with_itself": 1, "bond_lengths_ang": {"Mo": [1.65]}, "height_over_the_clean_face's_outermost_heavy_atom_ang": 2.7, "binding_energy_eV": {"r²SCAN": 537.87, "HSE06": 538.03, "PBEsol": 537.89}, "shifts": [{"from": "the substrate's own line", "eV": {"r²SCAN": -0.78, "HSE06": -0.72, "PBEsol": -0.63}, "initial-state_part_in_r²SCAN_eV": -0.68, "final-state_part_in_r²SCAN_eV": -0.1}, {"from": "free MoO2Cl2's O bonded to Mo", "eV": {"r²SCAN": -0.53, "HSE06": -0.42, "PBEsol": -0.58}, "initial-state_part_in_r²SCAN_eV": 0.74, "final-state_part_in_r²SCAN_eV": -1.27}], "in_r²SCAN": {"bader_charge_without_and_with_the_hole_e": [-0.67, -0.45], "species'_gain_of_bader_electrons_with_the_hole": 0.24, "correction_for_the_hole's_images_already_included_eV": 3.35}}, {"line": "Sn 3d5/2", "atom": "Sn5", "which_is": "surface Sn bonded to 5 O, and to O of the species", "atoms_like_it_with_itself": 1, "bond_lengths_ang": {"O": [2.09, 2.09, 2.09, 2.1, 2.1], "species O": [1.95]}, "height_over_the_clean_face's_outermost_heavy_atom_ang": -1.9, "binding_energy_eV": {"r²SCAN": 494.44, "HSE06": 494.66, "PBEsol": 494.12}, "shifts": [{"from": "the substrate's own line", "eV": {"r²SCAN": -0.24, "HSE06": -0.25, "PBEsol": -0.16}, "initial-state_part_in_r²SCAN_eV": -0.29, "final-state_part_in_r²SCAN_eV": 0.05}], "in_r²SCAN": {"bader_charge_without_and_with_the_hole_e": [2.58, 2.89], "correction_for_the_hole's_images_already_included_eV": 2.98}}, {"line": "F 1s", "atom": "F6", "which_is": "surface F bonded to Mo of the species", "atoms_like_it_with_itself": 1, "bond_lengths_ang": {"species Mo": [1.9]}, "height_over_the_clean_face's_outermost_heavy_atom_ang": 0.9, "binding_energy_eV": {"r²SCAN": 690.72, "HSE06": 690.69, "PBEsol": 690.71}, "in_r²SCAN": {"bader_charge_without_and_with_the_hole_e": [-0.63, 0.02], "correction_for_the_hole's_images_already_included_eV": 3.25}}, {"line": "F 1s", "atom": "F7", "which_is": "surface F bonded to Sn, and to Mo of the species", "atoms_like_it_with_itself": 1, "bond_lengths_ang": {"Sn": [1.93], "species Mo": [2.51]}, "height_over_the_clean_face's_outermost_heavy_atom_ang": 0.0, "binding_energy_eV": {"r²SCAN": 691.6, "HSE06": 691.57, "PBEsol": 691.49}, "in_r²SCAN": {"bader_charge_without_and_with_the_hole_e": [-0.73, -0.01], "correction_for_the_hole's_images_already_included_eV": 3.07}}], "agreement_of_the_functionals": {"shifts_whose_sign_they_agree_on": 6, "shifts_whose_sign_they_disagree_on": 0, "other_shifts_within_0.1_eV_of_zero_in_one_or_more": 1, "their_mean_span": "0.14 eV, or 15% of the shifts' mean size"}, "clean_face's_top_atoms'_binding_energies_in_r²SCAN_eV": ["F bonded to Sn, 0.0 Å deep: 691.03", "Sn bonded to F and 5 O, 1.9 Å deep: 494.58", "O bonded to 3 Sn, 2.0 Å deep: 538.73", "F bonded to 2 Sn, 0.8 Å deep: 693.46", "Sn bonded to 4 O and 2 F, 2.1 Å deep: 495.34", "O bonded to 3 Sn, 3.4 Å deep: 538.97"], "structure": {"about": "In Å, with z along the outward normal. The atoms with lines are numbered, and the rest of the species and the slab's nearest atoms follow.", "cell_ang": [[11.709, 0.0, 0.0], [4.018, 10.997, 0.0], [0.0, 0.0, 27.0]], "atoms": ["Mo1 0.00 0.00 0.00", "O2 0.68 0.82 -1.53", "Cl3 -1.32 -1.36 1.29", "O4 1.12 0.45 1.13", "Sn5 0.77 0.89 -3.48", "F6 0.69 -1.61 -0.73", "F7 -1.75 -0.83 -1.60", "Cl -1.57 1.68 0.18", "Sn -1.84 -0.93 -3.52", "O 0.78 0.90 -5.56", "O 2.85 0.71 -3.58", "O 1.32 2.91 -3.57", "O 0.23 -1.12 -3.63", "O -1.31 1.08 -3.62", "F 2.75 -1.86 -2.36", "F 0.07 -3.72 -2.35", "O -3.91 -0.75 -3.57", "O -2.38 -2.94 -3.57", "Sn 3.40 2.73 -3.47", "Sn 1.39 -2.77 -3.64", "F -1.14 3.65 -2.35", "F 3.37 2.71 -1.58", "F -4.44 -2.75 -1.58", "F -3.77 1.81 -2.35"]}, "run_times": ["the ground state of a slab in VASP, in PBEsol and then r²SCAN and then HSE06, with its answer to a field (161 atoms): 5,837 s on 16 vCPUs (AMD EPYC).", "a core hole of a slab in VASP, in PBEsol and then r²SCAN and then HSE06, 7 runs (161 atoms): 3,343 to 4,943 s each on 16 vCPUs (AMD EPYC, Intel Xeon)."]}